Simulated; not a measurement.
{"formula": "Ba2Y(CO3)2F3", "space_group": "Pbcn", "property": "point defect", "of": {"defect": "Dy on Y's site"}, "method": {"name": "HSE06 supercell at one k-point, with the atoms held where r²SCAN left them after a search in PBEsol, and corrected for its size, with the 4f electrons of Dy held in the core, as many as Dy³⁺ has", "program": "VASP 6.6.1, with our DFT code for the band gap and the permittivities, and pydefect 0.10.1 for the correction", "known_error": "This sort of defect wasn't checked systematically, but donors' levels deeper than 0.1 eV were 0.3 eV from measured ones on average, and anion vacancies' 0.5 eV; any level at which the 4f shell of Dy gains or loses an electron is missing, and so is any charge that needs one."}, "notes": ["Charges from +2 to −2 were calculated, in a supercell of 112 atoms whose images lie 11.7 Å apart. There, at one mean-value k-point, away from Γ, VASP relaxed 15 defect structures with PBEsol, and then, with r²SCAN, the best at each charge that the defect held. A relaxation stops, often at its first step in the second functional, once it is predicted to gain under 4 meV more in the first or 8 meV in the second, and that gain is counted. One that runs out of steps may have up to 50 meV left. The size correction (after Kumagai and Oba) uses a static permittivity of 7.8 to 9.8 by axis.", "An electron that might trap itself beside it wasn't sought.", "The remaining notes are on the crystal's structure and ground state.", "The gap in r²SCAN is typically 20 to 30% too narrow, by our tests."], "caution": "Some of these results are doubtful; see the notes after them.", "structure": {"cell": {"a": 9.467, "b": 6.96, "c": 11.805}, "sites": [["Ba", "8d", 0.1203, 0.2382, 0.0711], ["Y", "4c", 0, 0.7726, 0.25], ["C", "8d", 0.1943, 0.4795, 0.3204], ["O", "8d", 0.0894, 0.4797, 0.8862], ["O", "8d", 0.1876, 0.4562, 0.7176], ["O", "8d", 0.202, 0.1197, 0.8552], ["F", "4c", 0, 0.1003, 0.25], ["F", "8d", 0.0941, 0.1504, 0.578]], "relaxed_in": "r²SCAN", "starting_structure": "a measured one from the Crystallography Open Database"}, "values": {"stable_charges": null, "transition_levels": null}, "ground_state": {"method": "r²SCAN", "program": "our DFT code", "energy_above_hull_meV_per_atom": 0, "magnetic_order": "none"}, "notes_on_the_results": {"notes": ["VASP then ran HSE06 on two of the defect's structures and on the perfect cell, with the atoms held. Those are the states that were stable in r²SCAN or might become so, and the hybrid hasn't tested any other charge. The valence-band top is the perfect cell's highest level, moved by r²SCAN's step from its k-point to the true top, and the gap of 7.4 eV is HSE06's by our DFT code.", "Its levels in HSE06 aren't settled, since the study in r²SCAN, with self-interaction taken out, traps a hole on it, and the hybrid binds it less than that study does, and by under 0.6 eV if at all, on a structure from that study.", "Counting from the valence-band top, the study from r²SCAN's energies, in the same gap, has (+1/0) at 1.08 eV. That study's energy at a charge of +1 isn't plain r²SCAN's, whose self-interaction tends to spread a carrier. The trapped hole's energy is taken from its orbital, as calculated in the same structure without that carrier. Not all of that study's levels are settled.", "These further numbers aren't settled. By HSE06's own states, at +1 and 0, (+1/0) lies 0.12 eV above the valence-band top. The energy of so spread a hole depends on the cell. At its one k-point, the perfect crystal's highest filled level lies 0.02 eV below the valence-band top, and the hole gains up to 0.08 eV by exchange with itself."]}, "run_times": {"this_property": ["Our DFT code, r²SCAN single point (56 atoms, 12 k-points): 17 s on 4 vCPUs (AMD EPYC 9R45).", "Our DFT code, HSE06 single point with band energies (56 atoms, 8 k-points, bands at 5 k-points): 6.5 min on 32 vCPUs (AMD EPYC).", "Our DFT code, r²SCAN single point with band energies (56 atoms, 45 k-points, bands at 4 k-points): 25 s on 16 vCPUs (AMD EPYC).", "Our DFT code, r²SCAN DFPT Γ-point phonons, permittivity and Born charges with their ground state (56 atoms, 12 k-points, further k-points of its own for the field's response): 4.3 min on 16 vCPUs (AMD EPYC).", "pydefect, finite-size charge corrections, 19 runs: 2 to 6 s each on 4 vCPUs, summing to 60 s.", "Its runs, timed or not, include those on the perfect crystal, and the semilocal search for the defect's structures."]}}